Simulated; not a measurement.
{"material": "amorphous Ge₁₅Te₇₈Se₇", "nominal_atomic_percent": {"Ge": 15.0, "Se": 7.0, "Te": 78.0}, "how_its_cells_were_made": "A learned potential (a NEP) cooled 6 melts of about 100 atoms (starting temperature 1200 K) at 0.7 K/ps, under 0.3 GPa, and another, PET-MAD, annealed them. VASP, in r²SCAN+rVV10 without spin, then relaxed each glass's atoms and volume at 0 K. The melts were cooled under a load, which was chosen to bring six trial glasses near their measured densities. So fast a quench leaves more disorder than a real glass has, and the composition may really crystallise or unmix.", "cell": "Number 4 of 6. One cell's values scatter about the glass's.", "atoms_in_the_cell": {"Ge": 15, "Se": 7, "Te": 78}, "structure": {"method": "A learned potential's quench, last relaxed in r²SCAN+rVV10 by our DFT code.", "cubic_cell_side_angstrom": 15.367, "positions_angstrom": {"Ge": [[0.56, 2.47, 1.86], [8.69, 4.14, 4.01], [8.36, 1.83, 6.91], [3.73, 5.17, 7.66], [15.26, 9.21, 1.95], [2.5, 2.74, 14.57], [4.89, 12.67, 13.23], [4.75, 1.83, 8.54], [14.52, 8.47, 7.27], [1.89, 6.07, 2.24], [11.85, 8.61, 0.03], [1.88, 14.53, 13.39], [1.55, 14.82, 7.09], [9.56, 6.72, 6.67], [14.98, 12.49, 14.98]], "Se": [[7.76, 6.0, 5.23], [1.53, 8.17, 3.35], [2.58, 12.3, 12.81], [4.54, 3.2, 6.61], [8.4, 3.77, 8.32], [5.14, 7.77, 2.65], [0.97, 14.38, 0.21]], "Te": [[12.69, 9.82, 13.21], [10.51, 0.35, 7.17], [0.82, 10.06, 10.25], [1.85, 12.27, 7.33], [9.79, 7.82, 11.91], [3.72, 0.98, 13.06], [8.09, 4.7, 1.54], [2.89, 4.75, 10.11], [15.2, 4.3, 7.8], [14.35, 15.28, 7.18], [8.28, 4.03, 13.18], [10.25, 11.1, 13.13], [13.38, 6.24, 6.28], [4.06, 12.97, 9.29], [8.71, 8.33, 8.51], [4.56, 14.44, 4.49], [8.51, 0.06, 1.83], [14.26, 12.62, 12.42], [11.03, 3.85, 13.08], [4.66, 8.58, 13.96], [6.74, 9.87, 4.72], [11.24, 0.29, 4.51], [5.3, 13.8, 0.18], [1.21, 10.44, 0.07], [12.41, 0.99, 1.26], [13.63, 7.24, 1.36], [9.35, 13.65, 10.82], [14.74, 11.29, 3.43], [9.21, 1.0, 10.38], [6.51, 7.79, 0.51], [13.52, 2.77, 9.52], [6.16, 10.49, 12.71], [7.86, 5.91, 11.19], [3.15, 2.25, 1.74], [3.47, 5.09, 13.93], [5.27, 3.44, 10.56], [4.6, 8.32, 9.87], [6.77, 2.35, 1.03], [5.93, 14.13, 11.38], [14.74, 2.24, 5.72], [9.48, 7.92, 2.88], [11.87, 13.2, 9.72], [10.03, 6.88, 14.59], [14.53, 4.06, 11.73], [11.8, 3.66, 1.54], [10.27, 11.81, 6.05], [10.17, 13.38, 3.34], [13.57, 6.65, 11.82], [4.33, 10.72, 5.88], [1.67, 8.15, 8.03], [8.35, 13.86, 14.92], [5.6, 10.67, 8.6], [11.55, 1.36, 11.88], [0.02, 4.55, 3.32], [3.5, 12.15, 3.26], [11.19, 8.11, 5.12], [4.33, 5.28, 2.59], [10.44, 10.74, 8.74], [2.06, 6.15, 5.97], [10.76, 4.68, 7.77], [13.85, 10.71, 6.04], [2.33, 0.6, 4.84], [2.56, 0.55, 9.29], [0.46, 8.17, 12.29], [5.86, 11.62, 1.97], [10.72, 10.17, 1.81], [11.23, 13.62, 14.09], [14.6, 0.53, 3.0], [5.76, 6.8, 7.9], [1.27, 6.29, 15.07], [12.72, 12.69, 1.02], [11.31, 3.98, 4.25], [7.57, 12.21, 6.05], [15.31, 15.08, 11.74], [13.47, 9.92, 9.26], [15.24, 2.61, 14.75], [7.39, 1.93, 4.48], [6.71, 0.17, 8.1]]}}, "density": {"method": "The volume that VASP's r²SCAN+rVV10 gave after the learned potential's quench.", "known_error": "It was about 4% under the measured density in 32 chalcogenide glasses and films.", "g_per_cm3": 5.31}, "thermal_conductivity": {"method": "Calculated by the harmonic theory of Allen and Feldman, in r²SCAN+rVV10 without spin, by our plane-wave PAW DFT code. That relaxed the cell's atoms again at its volume, to 0.003 eV/Å, and found its force constants by perturbation theory, at 300 eV and Γ. They were interpolated to 4×4×4 wavevectors, with the long-ranged forces of the Born charges. A mode's diffusivity sums its couplings to the others by the heat flux, and we gave that sum's delta function a Gaussian's standard deviation of 0.27 meV, which is four spacings of the lower half of the modes. The modes have Bose–Einstein statistics, and the structure is frozen at every temperature. Anharmonicity, the long free paths of sound waves, any electrons' heat and a film's interfaces are left out.", "known_error": "It usually reads low, and it failed its check on changes. For about 35 chalcogenide glasses and films at room temperature, it gave a median of about 0.75 of the measured value, and 0.6 to 1.15 for eight in ten. Most bulk selenides read about 0.7, as did Ge₂Sb₂Te₅, the best-measured film, while one laboratory's films and two Te-rich glasses mostly read high. It followed the changes among bulk Ge–Ga–Se glasses, but among like tellurides it did worse than assuming none. Other temperatures are unchecked, and many such glasses soften or crystallise below 600 K.", "at_300_k_w_per_m_k": 0.123, "along_x_y_and_z_at_300_k_w_per_m_k": [0.114, 0.129, 0.126], "by_temperature_w_per_m_k": {"100 K": 0.117, "150 K": 0.12, "200 K": 0.122, "250 K": 0.122, "300 K": 0.123, "400 K": 0.123, "500 K": 0.123, "600 K": 0.123}, "notes_on_the_results": {"cautions": ["It had an imaginary mode of 1.4 cm⁻¹ at Γ, and was pushed along that and relaxed again."]}}, "dielectric_response": {"method": "Perturbation theory in r²SCAN+rVV10 by our DFT code, on one shifted k-point, with the ions' part from the harmonic modes at Γ. One soft mode can dominate that part in a cell.", "known_error": "These weren't checked against measurements, and defect levels in a quenched cell's gap can inflate them. In 99 chalcogenide cells the electronic constant was a median 6% above that of a method in VASP, and the static one 9%. In this cell, the program warned that the k-points may be too few for this response.", "electronic_dielectric_constant": 14.9, "static_dielectric_constant": 29.2, "mean_born_charges_e": {"Ge": 2.22, "Se": -1.8, "Te": -0.27}}, "run_times": ["r²SCAN+rVV10 relaxation, perturbation theory with a field and Allen–Feldman sums in our DFT code (100 atoms): 7,027 s on 16 vCPUs (AMD EPYC)."]}